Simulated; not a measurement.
{"formula": "Cu3V2O8", "space_group": "P-1", "property": "magnetic ordering temperature, exchange couplings and magnons", "method": {"name": "r²SCAN fit to collinear orders' energies, with a classical Monte Carlo", "program": "The DFT code and UppASD 6.0.2", "known_error": "On insulators in our tests, it came within a quarter of the measured ordering temperature for 8 of 17, and was mostly too high."}, "notes": ["The couplings are from the energies of collinear orders, with the relaxed crystal held. 27 runs were made, in cells of up to 26 atoms. The k-meshes have 32 to 75 points.", "The Curie–Weiss temperature is much rougher than an ordering temperature, and can have the wrong sign where couplings compete.", "With the same couplings, quantum spins S would have mean-field and Curie–Weiss temperatures (S + 1)/S times as large as these classical ones.", "An element's sites are numbered as they come in the structure.", "The remaining notes are on the crystal's structure and ground state.", "r²SCAN can choose the wrong magnetic order, or give one to a crystal that really has none."], "caution": "Some of these results are doubtful; see the notes after them.", "structure": {"cell": {"a": 5.078, "b": 5.416, "c": 6.501, "alpha": 69.47, "beta": 87.89, "gamma": 68.83}, "sites": [["Cu", "1a", 0, 0, 0], ["Cu", "2i", 0.2638, 0.1873, 0.3289], ["V", "2i", 0.3667, 0.3421, 0.7853], ["O", "2i", 0.1373, 0.6696, 0.6519], ["O", "2i", 0.2282, 0.1975, 0.0325], ["O", "2i", 0.3105, 0.6444, 0.167], ["O", "2i", 0.3796, 0.1396, 0.6221]], "relaxed_in": "r²SCAN", "starting_structure": "a measured one from the Crystallography Open Database"}, "values": {"neel_temperature_K": null}, "ground_state": {"method": "r²SCAN", "program": "dft", "energy_above_hull_meV_per_atom": 7, "magnetic_order": "antiferromagnetic"}, "notes_on_the_results": {"notes": ["This fit gave KCuF₃ five times its measured temperature, so with spins on Cu none of the figures below is given as a value.", "They are fitted to E = −Σ J e·e over pairs of unit vectors, so a positive J favours parallel spins. There are 16 couplings, out to 5.8 Å, which take in those of longer bonds. Of the couplings, 10 are too small to tell from none, and taken as none. The fit misses the energies by 0.59 meV per spin, where those energies span 12 meV per spin. So large a misfit could hide weak couplings that matter, so the results are rough. The spins are Cu1 1.0 and Cu2 1.0 μB, by the orders' net moments.", "The chief couplings in meV, each with the first atom's number of such neighbours and how their spins lie: Cu2–Cu2 −3.70 (1 at 2.92 Å, opposed), +1.41 (1 at 4.68 Å, parallel), −1.68 (1 at 5.48 Å, opposed); Cu1–Cu2 +0.70 (2 at 3.88 Å, parallel), −2.85 (2 at 4.22 Å, opposed); Cu1–Cu1 −7.35 (2 at 5.08 Å, opposed).", "All of one atom's couplings add up to: Cu1 +21.8, Cu2 +10.3 meV. In such a sum each counts as positive where it favours this order. In the model, parallel spins lie 12 meV per spin above this order, with the structure held.", "In the model this order is stable against every small turn, so no spiral, canting or other order lies lower.", "In a classical Monte Carlo (UppASD) it orders at 36 K, against 66 K in mean field. The Curie–Weiss temperature is −40 K.", "Magnons, by UppASD's linear spin-wave theory without anisotropy: their band is 43 meV wide, and long waves travel at 12 km/s in the fastest direction and 4.9 in the slowest.", "The remaining notes are on the crystal's structure and ground state.", "Another structure of this formula, a measured one (COD 9015127) in space group P2_1/c, lies 5 meV per atom below the crystal.", "Without a U, the gap in r²SCAN of a compound with moments on an open d shell can be several times too narrow."]}, "run_times": {"this_property": ["r²SCAN single point, 24 runs (26 atoms, spin-polarised): from 10 s (32 k-points) to 41 s (36 k-points) on 16 vCPUs, summing to 8.1 min.", "r²SCAN single point, 3 runs (13 atoms, 75 k-points, spin-polarised): 23 to 47 s each on 4 vCPUs (AMD EPYC), summing to 93 s.", "UppASD, classical Heisenberg Monte Carlo temperature scan with the model's ground state and spin waves (6 spins and 16 couplings per cell, supercells of some thousands of spins): 16 s on 16 vCPUs (Intel Xeon).", "Together these used 2.3 vCPU-hours."]}}